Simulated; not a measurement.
{"formula": "ZrRh2Zn", "space_group": "P4/mmm", "property": "optical response and colour of a metal", "method": {"name": "r²SCAN", "program": "dft", "known_error": "In our tests on 21 metals, its reflectance near 633 nm missed the measured one by 4 percentage points in the median, but by 19 to 28 in copper, TiN and AuAl₂, and in an earlier test by 38 in VN."}, "notes": ["The spectrum is that of independent particles, without local fields or spin–orbit coupling. The free electrons' damping isn't calculated, but taken as 0.1 eV. The transitions between bands are smeared by 0.1 eV, and their lifetimes, which would smooth peaks and dips, are left out.", "A reflectance is a flat surface's at normal incidence, and the colour is that of its mirror reflection in daylight. They and ε are means over polarisations. The film is free-standing and has that mean ε, and the sunlight is AM1.5G. The sphere is far smaller than the wavelength, and a value for a range is a mean over photon energy. The dip is the lowest clear local minimum from 390 to 750 nm, and its place is only rough.", "The lowest plasmon is taken as the first energy at which ε₁ rises through zero with an ε₂ under 2, or under 5 if that zero is sharp. The strongest peak of energy loss can lie far higher. Over 8 eV ε₁ often grazes zero, so the plasmon can be many eV wide, and another zero could have counted. Its energy hasn't been tested against measurement."], "values": {"unscreened_plasma_energy_of_free_electrons_eV": 3.06, "least_unscreened_plasma_energy_over_polarisations_eV": 2.77, "polarisation_of_plasmon_and_onset": "across c", "lowest_plasmon_eV": 12.46, "interband_onset_eV": null, "reflectance_percent": {"450 nm": 45, "550 nm": 50, "633 nm": 54, "650 nm": 54}, "permittivity_at_633_nm": {"ε1": 1.8, "ε2": 22}, "dip_in_reflectance": {"wavelength_nm": 420, "reflectance_percent": 43}, "interband_ε2": {"0.5 eV": 32, "0.75 eV": 36, "1 eV": 30, "1.25 eV": 30, "1.5 eV": 30, "2 eV": 21, "3 eV": 14, "5 eV": 14}, "colour_CIELAB": {"L*": 76, "a*": 2, "b*": 5, "C*": 6}, "sunlight_absorbed_by_an_opaque_piece_percent": 46, "daylight_through_a_10_nm_film_percent": 24, "width_of_hyperbolic_range_eV": 0.0, "absorption_of_a_small_sphere_in_water_um2_per_um3": {"400 to 700 nm": 13, "700 to 1350 nm": 4.5}, "mean_interband_ε2_from_800_to_2500_nm": 31}, "structure": {"cell": {"a": 3.223, "c": 5.957}, "sites": [["Zr", "1a", 0, 0, 0], ["Rh", "2h", 0.5, 0.5, 0.2622], ["Zn", "1b", 0, 0, 0.5]], "relaxed_in": "r²SCAN", "starting_structure": "a calculated one from the Open Quantum Materials Database"}, "ground_state": {"method": "r²SCAN", "program": "dft", "energy_above_hull_meV_per_atom": 70, "magnetic_order": "none"}, "notes_on_the_results": {"notes": ["The free electrons' plasma energy is 3.06 eV (3.2 across c and 2.8 along c). The plasmon is given for light polarised across c, where the crystal conducts best. That polarisation's ε₁ first rises through zero at 0.63 eV, but with an ε₂ of 41 that is too damped to count as a plasmon. The lowest zero that is sharp, or has little loss, is the plasmon at 12.46 eV.", "For light polarised across c, the ε₂ of the transitions between bands is already over 1 at 0.3 eV, the lowest energy that is looked at, so no onset is given. A clear window, in which it stays under 1 just above the plasmon, is looked for only where the plasmon lies under 5 eV.", "At 633 nm, depending on the polarisation, it reflects 53% across c and 56% along c, a contrast of 4 points by the unrounded values.", "The absorption of a small sphere of it in water has no strong, clear peak between 0.5 and 5 eV, but rises to 39 μm² per μm³ by 5 eV. The sphere's plasmon needs ε₁ near −3.5 and a small ε₂.", "From 0.82 eV to 1.09 eV, ε₁ is negative for one polarisation and positive for another, and that is the widest of several such stretches. But to count as hyperbolic it has to be larger in size than ε₂ in both, and no such range is 0.05 eV wide. Within that stretch it comes nearest at 0.92 eV, where ε is −3.2 + 40i across c and 26 + 21i along c.", "The remaining notes are on the crystal's structure and ground state.", "The crystal lies 70 meV per atom above another structure of this formula, one from the Materials Project in space group Fm-3m."]}, "run_times": {"this_property": ["r²SCAN single point with independent-particle optics (4 atoms, 968 k-points, 484-point k-mesh for the optics, 65 bands, k·p interpolation between the k-points): 45 s on 4 vCPUs (Intel Xeon)."]}}